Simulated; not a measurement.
{"material": "Pd(111) on Sr-ended SrMoO₃(001) (cubic perovskite structure)", "family": "metal films on metallic oxides", "design": {"metal": "Pd(111)", "substrate": "SrMoO3(001):Sr"}, "interface": "Pd(111) on Sr-ended SrMoO₃(001) (cubic perovskite structure)", "metal_structure": "fcc", "model": "A clean film on a clean face, at 0 K. It is strained to a common cell with at least six of its atoms to a layer, and never to a smaller one or a multiple of that, even where the two lattices match, so it usually meets the face at many different sites. The work of adhesion is the work to part them, or twice the metal's surface energy if that is less. The contact angle follows from it by the Young–Dupré equation.", "method": "r²SCAN+rVV10 with PAW at 450 eV, in the DFT code. The learned potential PET-MAD searched for the face's reconstruction and the film's placing, and DFT relaxed the lowest that it found, with the ceramic's lower half held and the film's outer layers rigid. There is no dipole correction. Each material's crystal and surface energy, and an insulator's band edges, were calculated once beforehand, and aren't among this design's timed runs.", "check_against_measurements": {"summary": "No measurement of wetting was found for these crystals, so the values are unchecked. On insulating oxides and halides, the same method's changes were 0.73 J/m² off, against 0.84 for predicting none.", "properties": {}}, "warnings": ["This face's ending names its highest atoms, or an ionic crystal's highest cation, which needn't make up its whole outer plane."], "caution": "Some of these results are doubtful; see the notes after them.", "work_of_adhesion_J_per_m2": 1.76, "work_to_part_J_per_m2": 1.76, "work_to_part_before_sides_relax_J_per_m2": 2.29, "work_to_part_by_PET_MAD_J_per_m2": 1.46, "given_back_as_sides_relax_J_per_m2": {"film": 0.01, "ceramic": 0.51}, "contact_angle_degrees": 94, "metal_surface_energy_J_per_m2": 1.89, "ceramic_surface_energy_mean_of_both_faces_J_per_m2": 1.56, "first_layer_above_highest_ceramic_atom_angstrom": 2.75, "first_layer_to_nearest_ceramic_atom": {"Pd–Sr": {"least_angstrom": 2.86, "mean_angstrom": 3.2, "film_atoms": 12, "film_atoms_near_the_least": 7, "near_means_within_angstrom": 0.35}, "Pd–O": {"least_angstrom": 2.92, "mean_angstrom": 3.41, "film_atoms": 12, "film_atoms_near_the_least": 3, "near_means_within_angstrom": 0.35}, "Pd–Mo": {"least_angstrom": 4.81, "mean_angstrom": 5.14, "film_atoms": 12, "film_atoms_near_the_least": 7, "near_means_within_angstrom": 0.35}}, "in_the_top_angstrom_of_a_cell_of_the_bare_face": "1 O and 1 Sr", "area_angstrom2": 78.4, "film_principal_strains": [0.0178, -0.0206], "angle_as_laid_between_film_shortest_in_plane_bond_and_face_shortest_repeat_degrees": 14.0, "k_mesh": [5, 2, 1], "crystals": ["SrMoO₃ is indexed in Pm-3m, with a = 3.961 Å, as DFT relaxed it. It started from the Materials Project's entry mp-18747, which PET-MAD relaxed first."], "structure_relaxed_by_PET_MAD": {"cell_angstrom": [[3.961, 3.961, 0.0], [-7.922, 11.883, 0.0], [0.0, 0.0, 30.611]], "elements": ["Sr", "Sr", "Sr", "Sr", "Sr", "O", "O", "O", "O", "O", "Mo", "Mo", "Mo", "Mo", "Mo", "O", "O", "O", "O", "O", "O", "O", "O", "O", "O", "Sr", "Sr", "Sr", "Sr", "Sr", "O", "O", "O", "O", "O", "Mo", "Mo", "Mo", "Mo", "Mo", "O", "O", "O", "O", "O", "O", "O", "O", "O", "O", "Sr", "Sr", "Sr", "Sr", "Sr", "O", "O", "O", "O", "O", "Mo", "Mo", "Mo", "Mo", "Mo", "O", "O", "O", "O", "O", "O", "O", "O", "O", "O", "Pd", "Pd", "Pd", "Pd", "Pd", "Pd", "Pd", "Pd", "Pd", "Pd", "Pd", "Pd", "Pd", "Pd", "Pd", "Pd", "Pd", "Pd", "Pd", "Pd", "Pd", "Pd", "Pd", "Pd", "Pd", "Pd", "Pd", "Pd", "Pd", "Pd", "Pd", "Pd", "Pd", "Pd", "Pd", "Pd", "Pd", "Pd", "Pd", "Pd", "Pd", "Pd", "Pd", "Pd", "Pd", "Pd", "Pd", "Pd"], "positions_angstrom": [[-2.014, 5.96, 15.579], [-2.006, 9.915, 15.611], [-5.946, 9.894, 15.62], [-5.943, 13.85, 15.584], [1.956, 5.957, 15.584], [-3.925, 7.885, 15.282], [-4.001, 11.925, 15.28], [4.009, 3.918, 15.276], [-0.013, 3.968, 15.301], [-0.032, 7.961, 15.274], [-3.964, 7.926, 13.419], [-3.964, 11.887, 13.419], [-3.96, 15.844, 13.421], [-0.003, 3.965, 13.436], [-0.006, 7.929, 13.416], [-1.983, 7.926, 13.323], [-1.982, 11.889, 13.381], [-5.94, 11.888, 13.315], [1.98, 3.966, 13.38], [-1.983, 3.967, 13.365], [0.001, 9.907, 13.318], [-3.958, 9.905, 13.381], [-3.962, 13.864, 13.315], [0.003, 1.982, 13.374], [-0.0, 5.945, 13.368], [-1.983, 5.938, 11.427], [-1.987, 9.903, 11.424], [-5.946, 9.902, 11.425], [1.973, 1.982, 11.428], [1.976, 5.94, 11.431], [-3.976, 7.941, 11.41], [-3.946, 11.87, 11.409], [-0.015, 0.016, 11.41], [0.002, 3.963, 11.42], [0.008, 7.914, 11.408], [-3.961, 7.922, 9.437], [-3.961, 11.883, 9.437], [0.0, 0.0, 9.437], [-0.0, 3.961, 9.437], [-0.0, 7.922, 9.437], [-1.98, 7.922, 9.437], [-1.98, 11.883, 9.437], [-5.941, 11.883, 9.437], [1.98, 3.961, 9.437], [-1.98, 3.961, 9.437], [-3.961, 5.941, 9.437], [-3.961, 9.902, 9.437], [-3.961, 13.863, 9.437], [-0.0, 1.98, 9.437], [0.0, 5.941, 9.437], [-1.98, 5.941, 7.331], [-1.98, 9.902, 7.331], [-5.941, 9.902, 7.331], [-5.941, 13.863, 7.331], [1.981, 5.941, 7.331], [-3.96, 7.921, 7.475], [-3.96, 11.882, 7.475], [-7.921, 11.882, 7.475], [0.001, 3.96, 7.475], [0.001, 7.921, 7.475], [-3.96, 7.922, 5.55], [-3.96, 11.883, 5.55], [-7.921, 11.883, 5.55], [0.0, 3.961, 5.55], [0.0, 7.922, 5.55], [-1.98, 7.921, 5.5], [-1.98, 11.882, 5.5], [-5.941, 11.882, 5.5], [1.981, 3.96, 5.5], [-1.98, 3.96, 5.5], [0.0, 9.902, 5.501], [-3.961, 9.902, 5.501], [-3.961, 13.863, 5.501], [0.0, 1.98, 5.501], [0.0, 5.941, 5.501], [-2.703, 14.563, 18.371], [-2.03, 11.908, 18.307], [-9.276, 21.136, 18.384], [-6.649, 20.478, 18.315], [-5.985, 17.844, 18.442], [-5.329, 15.216, 18.316], [-0.703, 16.524, 18.28], [-0.047, 13.891, 18.307], [-7.317, 23.14, 18.271], [-4.656, 22.471, 18.314], [-4.009, 19.832, 18.262], [-3.356, 17.189, 18.318], [-2.199, 16.055, 20.615], [-1.551, 13.407, 20.617], [-8.809, 22.655, 20.615], [-6.181, 21.998, 20.589], [-5.502, 19.364, 20.628], [-4.842, 16.697, 20.645], [-4.199, 14.055, 20.615], [0.434, 15.383, 20.604], [-6.838, 24.626, 20.615], [-8.145, 20.001, 20.632], [-3.547, 21.318, 20.627], [-2.874, 18.691, 20.593], [-1.732, 17.55, 22.865], [-1.072, 14.909, 22.865], [-0.412, 12.269, 22.865], [-5.693, 23.491, 22.865], [-5.033, 20.851, 22.865], [-4.373, 18.21, 22.865], [-3.713, 15.569, 22.865], [-3.053, 12.929, 22.865], [-2.392, 10.288, 22.865], [-7.674, 21.511, 22.865], [-7.014, 18.87, 22.865], [-6.353, 16.23, 22.865], [-2.612, 14.469, 25.111], [-1.952, 11.828, 25.111], [-9.214, 21.071, 25.111], [-6.573, 20.41, 25.111], [-5.913, 17.77, 25.111], [-5.253, 15.129, 25.111], [-0.632, 16.45, 25.111], [0.028, 13.809, 25.111], [-7.234, 23.051, 25.111], [-4.593, 22.391, 25.111], [-3.933, 19.75, 25.111], [-3.273, 17.11, 25.111]]}, "structure_relaxed_by_DFT": {"cell_angstrom": [[3.961, 3.961, 0.0], [-7.922, 11.883, 0.0], [0.0, 0.0, 30.611]], "elements": ["Sr", "Sr", "Sr", "Sr", "Sr", "O", "O", "O", "O", "O", "Mo", "Mo", "Mo", "Mo", "Mo", "O", "O", "O", "O", "O", "O", "O", "O", "O", "O", "Sr", "Sr", "Sr", "Sr", "Sr", "O", "O", "O", "O", "O", "Mo", "Mo", "Mo", "Mo", "Mo", "O", "O", "O", "O", "O", "O", "O", "O", "O", "O", "Sr", "Sr", "Sr", "Sr", "Sr", "O", "O", "O", "O", "O", "Mo", "Mo", "Mo", "Mo", "Mo", "O", "O", "O", "O", "O", "O", "O", "O", "O", "O", "Pd", "Pd", "Pd", "Pd", "Pd", "Pd", "Pd", "Pd", "Pd", "Pd", "Pd", "Pd", "Pd", "Pd", "Pd", "Pd", "Pd", "Pd", "Pd", "Pd", "Pd", "Pd", "Pd", "Pd", "Pd", "Pd", "Pd", "Pd", "Pd", "Pd", "Pd", "Pd", "Pd", "Pd", "Pd", "Pd", "Pd", "Pd", "Pd", "Pd", "Pd", "Pd", "Pd", "Pd", "Pd", "Pd", "Pd", "Pd"], "positions_angstrom": [[-2.001, 5.953, 15.527], [-1.994, 9.914, 15.524], [-5.931, 9.89, 15.535], [-5.944, 13.858, 15.527], [1.954, 5.958, 15.51], [-3.938, 7.89, 15.287], [-4.003, 11.916, 15.281], [3.996, 3.928, 15.276], [-0.021, 3.971, 15.297], [-0.014, 7.938, 15.276], [-3.964, 7.92, 13.406], [-3.969, 11.885, 13.405], [-3.965, 15.843, 13.408], [-0.006, 3.961, 13.412], [-0.006, 7.923, 13.402], [-1.984, 7.922, 13.33], [-1.986, 11.883, 13.371], [-5.946, 11.883, 13.314], [1.976, 3.962, 13.367], [-1.986, 3.959, 13.344], [-0.006, 9.902, 13.326], [-3.965, 9.902, 13.371], [-3.966, 13.864, 13.318], [-0.006, 1.98, 13.362], [-0.003, 5.942, 13.349], [-1.982, 5.94, 11.426], [-1.984, 9.904, 11.426], [-5.944, 9.903, 11.429], [1.977, 1.982, 11.427], [1.979, 5.94, 11.426], [-3.972, 7.93, 11.391], [-3.952, 11.872, 11.39], [-0.013, 0.009, 11.389], [0.002, 3.958, 11.393], [-0.0, 7.917, 11.387], [-3.961, 7.922, 9.437], [-3.961, 11.883, 9.437], [0.0, 0.0, 9.437], [0.0, 3.961, 9.437], [0.0, 7.922, 9.437], [-1.98, 7.922, 9.437], [-1.98, 11.883, 9.437], [-5.941, 11.883, 9.437], [1.98, 3.961, 9.437], [-1.98, 3.961, 9.437], [-3.961, 5.941, 9.437], [-3.961, 9.902, 9.437], [-3.961, 13.863, 9.437], [0.0, 1.98, 9.437], [0.0, 5.941, 9.437], [-1.98, 5.941, 7.331], [-1.98, 9.902, 7.331], [-5.941, 9.902, 7.331], [-5.941, 13.863, 7.331], [1.981, 5.941, 7.331], [-3.96, 7.921, 7.475], [-3.96, 11.882, 7.475], [-7.921, 11.882, 7.475], [0.001, 3.96, 7.475], [0.001, 7.921, 7.475], [-3.96, 7.922, 5.55], [-3.96, 11.883, 5.55], [-7.921, 11.883, 5.55], [0.0, 3.961, 5.55], [0.0, 7.922, 5.55], [-1.98, 7.921, 5.5], [-1.98, 11.882, 5.5], [-5.941, 11.882, 5.5], [1.981, 3.96, 5.5], [-1.98, 3.96, 5.5], [0.0, 9.902, 5.501], [-3.961, 9.902, 5.501], [-3.961, 13.863, 5.501], [0.0, 1.98, 5.501], [0.0, 5.941, 5.501], [-2.707, 14.563, 18.321], [-2.042, 11.914, 18.268], [-9.292, 21.147, 18.337], [-6.662, 20.486, 18.282], [-5.994, 17.85, 18.373], [-5.338, 15.223, 18.284], [-0.718, 16.535, 18.262], [-0.056, 13.898, 18.266], [-7.328, 23.146, 18.242], [-4.668, 22.48, 18.282], [-4.022, 19.84, 18.218], [-3.366, 17.194, 18.282], [-2.204, 16.057, 20.567], [-1.551, 13.409, 20.563], [-8.81, 22.657, 20.565], [-6.181, 21.999, 20.545], [-5.502, 19.365, 20.569], [-4.846, 16.703, 20.589], [-4.2, 14.061, 20.568], [0.431, 15.387, 20.561], [-6.839, 24.628, 20.565], [-8.147, 20.005, 20.585], [-3.547, 21.32, 20.57], [-2.878, 18.696, 20.548], [-1.722, 17.544, 22.817], [-1.062, 14.903, 22.817], [-0.402, 12.262, 22.817], [-5.683, 23.485, 22.817], [-5.023, 20.844, 22.817], [-4.362, 18.204, 22.817], [-3.702, 15.563, 22.817], [-3.042, 12.922, 22.817], [-2.382, 10.282, 22.817], [-7.663, 21.504, 22.817], [-7.003, 18.864, 22.817], [-6.343, 16.223, 22.817], [-2.602, 14.463, 25.064], [-1.942, 11.822, 25.064], [-9.204, 21.064, 25.064], [-6.563, 20.404, 25.064], [-5.903, 17.764, 25.064], [-5.243, 15.123, 25.064], [-0.622, 16.443, 25.064], [0.039, 13.802, 25.064], [-7.223, 23.045, 25.064], [-4.582, 22.385, 25.064], [-3.922, 19.744, 25.064], [-3.262, 17.103, 25.064]]}, "notes_on_the_results": {"known_limit": "There is no Hubbard U, and no spin unless the metal is a magnet, so the oxide's metal ions at the cut face may be poorly described. "}, "run_times": ["search of a film's placings with PET-MAD (123 atoms): 99 s on 16 vCPUs (AMD EPYC).", "r²SCAN+rVV10 relaxation of a slab, 5 runs (48 to 123 atoms): 59 to 607 s each on 16 vCPUs (AMD EPYC, Intel Xeon)."]}